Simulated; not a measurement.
{"formula": "Sb3O4F", "space_group": "Cc", "property": "electric field gradients and quadrupole couplings", "method": {"name": "r²SCAN+rVV10", "program": "dft", "known_error": "In our tests on 74 crystals, 83 quadrupole couplings of various elements lay typically 10% from the measured ones, and within 25% four times in five, though small ones can be far off."}, "notes": ["The gradients are for atoms at rest. Vzz is the tensor's principal value of largest size. A coupling is the size of eQVzz/h, for the isotope's tabulated quadrupole moment Q (Stone, IAEA, INDC(NDS)-0833, 2021). A site's number counts its element's sites in the structure's order.", "Spin–orbit coupling is left out, which can move the gradients at and beside Sb. In our tests it moved some heavy elements' by next to nothing, and Bi's in Bi₂Se₃ by over half.", "The remaining notes are on the crystal's structure and ground state.", "The gap in r²SCAN+rVV10 is typically 20 to 30% too narrow, by our tests."], "caution": "Some of these results are doubtful; see the notes after them.", "structure": {"cell": {"a": 20.476, "b": 4.852, "c": 5.597, "beta": 102.66}, "sites": [["Sb", "4a", 0, 0.1992, 0], ["Sb", "4a", 0.1517, 0.2501, 0.6806], ["Sb", "4a", 0.3476, 0.2081, 0.7164], ["O", "4a", 0.0593, 0.1232, 0.6554], ["O", "4a", 0.134, 0.413, 0.3501], ["O", "4a", 0.3939, 0.0483, 0.4704], ["O", "4a", 0.4474, 0.4367, 0.7533], ["F", "4a", 0.2833, 0.1128, 0.1009]], "relaxed_in": "r²SCAN+rVV10", "starting_structure": "a calculated one from the Alexandria database"}, "values": {"sites": {"Sb1": {"Vzz_1e21_V_per_m2": -35.8, "asymmetry": 0.2, "Vzz_axis": "at 44° to its shortest bond (to O)", "isotope": "121Sb", "quadrupole_coupling_size_MHz": 470, "highest_NQR_line_MHz": 140}, "Sb2": {"Vzz_1e21_V_per_m2": -31.8, "asymmetry": 0.09, "Vzz_axis": "at 54° to its shortest bond (to O)", "isotope": "121Sb", "quadrupole_coupling_size_MHz": 417, "highest_NQR_line_MHz": 125}, "Sb3": {"Vzz_1e21_V_per_m2": -40.6, "asymmetry": 0.39, "Vzz_axis": "at 44° to its shortest bond (to O)", "isotope": "121Sb", "quadrupole_coupling_size_MHz": 532, "highest_NQR_line_MHz": 155}, "O1": {"Vzz_1e21_V_per_m2": 8.62, "asymmetry": 0.71, "isotope": "17O", "quadrupole_coupling_size_MHz": 5.33, "highest_NQR_line_MHz": 1.48}, "O2": {"Vzz_1e21_V_per_m2": 10.3, "asymmetry": 0.41, "isotope": "17O", "quadrupole_coupling_size_MHz": 6.37, "highest_NQR_line_MHz": 1.85}, "O3": {"Vzz_1e21_V_per_m2": -8.51, "asymmetry": 0.99, "isotope": "17O", "quadrupole_coupling_size_MHz": 5.27, "highest_NQR_line_MHz": 1.4}, "O4": {"Vzz_1e21_V_per_m2": -8.85, "asymmetry": 0.45, "isotope": "17O", "quadrupole_coupling_size_MHz": 5.48, "highest_NQR_line_MHz": 1.59}, "F": {"Vzz_1e21_V_per_m2": 9.06, "asymmetry": 0.2}}}, "ground_state": {"method": "r²SCAN+rVV10", "program": "dft", "energy_above_hull_meV_per_atom": 30, "magnetic_order": "none"}, "notes_on_the_results": {"notes": ["By Löwdin's projections, Sb1's p orbital along the axis of Vzz holds 0.81 electrons, and the two across it 0.52 each on average; Sb2's p orbital along the axis of Vzz holds 0.84 electrons, and the two across it 0.53 each on average; Sb3's p orbital along the axis of Vzz holds 0.85 electrons, and the two across it 0.49 each on average. These counts move charge from anions to cations, so they compare only between sites with like neighbours, and to about 0.03 electron. In our tests such counts followed large changes of a gradient, but not always those of about 10%.", "Where the asymmetry is near 1, Vzz's sign and axis say little.", "The remaining notes are on the crystal's structure and ground state.", "Another structure of this formula, one from the Materials Project in space group P2/c, whose strongest bonds, judged by their lengths, form a three-dimensional network, lies 21 meV per atom below the crystal."]}, "run_times": {"this_property": ["r²SCAN+rVV10 single point with electric field gradients (16 atoms, 160 k-points): 17 s on 16 vCPUs (Intel Xeon).", "r²SCAN+rVV10 single point (16 atoms, 160 k-points): 36 s on 16 vCPUs (Intel Xeon).", "Together these used 14 vCPU-minutes."]}}